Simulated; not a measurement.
{"formula": "NaAg2SnF8", "space_group": "P2/m", "property": "electric field gradients and quadrupole couplings", "method": {"name": "r²SCAN+rVV10", "program": "dft", "known_error": "In our tests on 74 crystals, none a known magnet or with a U, 83 quadrupole couplings lay typically 10% from the measured ones, but small ones can be far off, and in four salts with nearly degenerate d orbitals Fe's Mössbauer splittings were mostly 1.6 to 3 times too large."}, "notes": ["The gradients are for atoms at rest. Vzz is the tensor's principal value of largest size. A coupling is the size of eQVzz/h, for the isotope's tabulated quadrupole moment Q (Stone, IAEA, INDC(NDS)-0833, 2021). A site's number counts its element's sites in the structure's order.", "Spin–orbit coupling is left out, which can move the gradients at and beside Sn. In our tests it moved some heavy elements' by next to nothing, and Bi's in Bi₂Se₃ by over half.", "The gradients are those of the magnetic state, whose order, uneven filling of the orbitals or slight distortion can give a site a gradient or an asymmetry that the structure's symmetry forbids. Where it makes a site's atoms differ, the largest is given. An NQR line leaves out the hyperfine field of that order, which would split it.", "The remaining notes are on the crystal's structure and ground state.", "r²SCAN+rVV10 can choose the wrong magnetic order, or give one to a crystal that really has none."], "caution": "Some of these results are doubtful; see the notes after them.", "values": {"sites": {"Na": {"Vzz_1e21_V_per_m2": -1.95, "asymmetry": 0.45, "Vzz_axis": "towards a neighbouring F", "isotope": "23Na", "quadrupole_coupling_size_MHz": 4.9, "highest_NQR_line_MHz": 2.53}, "Ag": {"Vzz_1e21_V_per_m2": -8.1, "asymmetry": 0.98}, "Sn": {"Vzz_1e21_V_per_m2": 8.35, "asymmetry": 0.67}, "F1": {"Vzz_1e21_V_per_m2": 13.4, "asymmetry": 0.24}, "F2": {"Vzz_1e21_V_per_m2": 9.28, "asymmetry": 0.71}, "F3": {"Vzz_1e21_V_per_m2": 11.6, "asymmetry": 0.15}}}, "structure": {"cell": {"a": 4.796, "b": 7.002, "c": 5.258, "beta": 96.38}, "sites": [["Na", "1a", 0, 0, 0], ["Ag", "2l", 0.5, 0.2464, 0.5], ["Sn", "1b", 0, 0.5, 0], ["F", "2m", 0.3851, 0, 0.2637], ["F", "2n", 0.364, 0.5, 0.2301], ["F", "4o", 0.1212, 0.2929, 0.7858]], "relaxed_in": "r²SCAN+rVV10", "starting_structure": "a calculated one from the Alexandria database"}, "ground_state": {"method": "r²SCAN+rVV10", "program": "dft", "energy_above_hull_meV_per_atom": 51, "magnetic_order": "antiferromagnetic"}, "notes_on_the_results": {"notes": ["Where the asymmetry is near 1, Vzz's sign and axis say little.", "The remaining notes are on the crystal's structure and ground state.", "The crystal's relaxation moved far from the starting structure.", "Where a spin is spread over several atoms, as here, the gap in r²SCAN+rVV10 was typically about half of HSE06's in our tests."]}, "run_times": {"this_property": ["r²SCAN+rVV10 single point with electric field gradients (24 atoms, 128 k-points, spin-polarised): 37 s on 16 vCPUs (Intel Xeon)."]}}